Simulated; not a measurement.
{"formula": "La2SbS", "space_group": "P-3m1", "property": "orbital make-up of the electronic states", "method": {"name": "r²SCAN+rVV10, with Löwdin's projections of the states", "program": "our DFT code", "known_error": "In our tests on 61 crystals, our DFT code and VASP agreed within 0.05 eV on a centre and 1 point on a share nine times in ten, but another choice of orbitals often changes a share by 10 to 60% of itself, and typically moves a centre by 0.1 eV, or by 0.3 for an early metal's d and 0.7 for a metal's p."}, "notes": ["Our DFT code projects the states on free atoms' orbitals, made orthogonal by Löwdin's method, and our own script averages over energy, so counts and shares are approximate.", "A shell's centre is the mean energy of the middle 80% of its filled states, over all its element's atoms, and its marks are the means around their 10% and 90% points. Its count includes its share of the bonds, so a formally empty shell has one too.", "Energies are from the Fermi level, and states are counted down to −12 eV, or −17 for La 5d, Sb 5s, Sb 5p and S 3p. A shell may have gaps between its marks, so its centre is a mean and needn't be a level. Weight in a distant band can pull a mark far out, and the centre too.", "Densities of states are of both spins, and are converged to about 5%, except beside narrow peaks and in dips. Those at the Fermi level are averaged over about 0.1 eV, so beside a steep edge they take in its tail.", "The rest of the states lies in shells that aren't named, such as most elements' outer s, or in no orbital, as between the atoms. Most metals' empty p shells aren't projected on, so their neighbours' counts and shares take in part of that weight.", "The d shell of La is wide enough to take in part of the neighbours' states, so its weight in the filled states and at the Fermi level can be too high.", "The f shell of La is empty in the free atom, so its count is mixed in from other states, and its weight in the filled states and at the Fermi level depends much on the projection.", "These states are calculated without spin–orbit coupling, which would split Sb 5p."], "caution": "The crystal's structure or ground state is in some doubt; see the notes after the results.", "values": {"filled_shells": {"La 5d": {"electrons_per_atom": 2.0, "centre_eV": -2.87, "lower_mark_eV": null, "upper_mark_eV": -0.5}, "La 4f": {"electrons_per_atom": 0.2, "centre_eV": -1.99, "lower_mark_eV": -4.7, "upper_mark_eV": -0.2}, "Sb 5s": {"electrons_per_atom": 1.5, "centre_eV": -8.85, "lower_mark_eV": -9.2, "upper_mark_eV": -8.4}, "Sb 5p": {"electrons_per_atom": 3.7, "centre_eV": -2.04, "lower_mark_eV": -3.0, "upper_mark_eV": -1.2}, "S 3p": {"electrons_per_atom": 4.5, "centre_eV": -4.49, "lower_mark_eV": -5.2, "upper_mark_eV": -3.9}}, "states_at_the_fermi_level_per_eV_per_atom": 0.42, "mean_states_per_eV_per_atom_in_ranges_from_the_fermi_level": {"−1.5 to 0 eV": 0.34, "−0.3 to 0 eV": 0.33, "0 to 0.3 eV": 0.41, "0 to 1.5 eV": 0.81}, "shares_at_the_fermi_level_percent": {"La 5d": 72, "La 4f": 14, "Sb 5p": 5, "S 3p": 4, "the rest": 5}, "states_at_the_fermi_level_per_eV_per_atom_of_its_element": {"La 5d": 0.61, "La 4f": 0.12, "Sb 5s": 0.002, "Sb 5p": 0.084, "S 3p": 0.061}}, "structure": {"cell": {"a": 4.393, "c": 21.37}, "sites": [["La", "2c", 0, 0, 0.2749], ["La", "2d", "1/3", "2/3", 0.0919], ["La", "2d", "1/3", "2/3", 0.5728], ["Sb", "1a", 0, 0, 0], ["Sb", "2d", "1/3", "2/3", 0.8152], ["S", "1b", 0, 0, 0.5], ["S", "2d", "1/3", "2/3", 0.3513]], "relaxed_in": "r²SCAN+rVV10", "starting_structure": "a calculated one from the Alexandria database"}, "ground_state": {"method": "r²SCAN+rVV10", "program": "our DFT code", "energy_above_hull_meV_per_atom": 45, "magnetic_order": "none"}, "notes_on_the_results": {"notes": ["Part of La 5d lies far down, among the s bands, which pull its lower mark down to −8.2 eV, so that isn't given as a value.", "Within 1.5 eV of the Fermi level the density of states, per eV and atom and averaged over about 0.1 eV, is highest (2.60) at the upper end of that range. Within 1.5 eV of the Fermi level it is lowest (0.23) at −0.55 eV.", "The remaining notes are on the crystal's structure and ground state.", "Another structure of this formula, one from Alexandria in space group R-3m, lies 6 meV per atom below the crystal."]}, "run_times": {"this_property": ["Our DFT code, r²SCAN+rVV10 single point with density of states (12 atoms, 243 k-points, 867-point k-mesh for the density of states): 35 s on 16 vCPUs (Intel Xeon)."]}}